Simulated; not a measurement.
{"formula": "C10H24Br6Ga2P2", "space_group": "P-1", "property": "Bader charges", "method": {"name": "r²SCAN+rVV10, with Bader's analysis of the density", "program": "our DFT code", "known_error": "In our tests on over 100 crystals, our DFT code's and VASP's mean charges of an element differed by 0.01 e in the median, and by about 0.3 e at most, in perchlorates, where our DFT code's match a calculation with all the electrons."}, "notes": ["Sites are numbered by element in the order of the structure's list, and are given only where an element's atoms differ by 0.05 e or more.", "A Bader charge is not an oxidation state: in a salt it's usually smaller, and in an alloy it also counts how the atoms share the space.", "Our own script averages the atoms' charges, and gives any maximum of the density on a bond between two like atoms of a non-metal or metalloid to those atoms.", "The remaining notes are on the crystal's structure and ground state.", "In a crystal of molecules, the gap in r²SCAN+rVV10 was typically 35 to 45% narrower than by G₀W₀ in our tests."], "values": {"mean_charges_e": {"Ga": 1.28, "C": -0.4, "P": 1.72, "H": 0.05, "Br": -0.54}, "charges_of_unlike_sites_e": {"C1": -0.65, "C2": -0.63, "C3": -0.03, "C4": -0.66, "C5": -0.02, "H1": 0.05, "H2": 0.08, "H3": 0.08, "H4": 0.07, "H5": 0.03, "H6": 0.07, "H7": 0.03, "H8": 0.04, "H9": 0.03, "H10": 0.06, "H11": 0.01, "H12": 0.05}, "mean_basin_volumes_Å3": {"Ga": 12.8, "C": 10.5, "P": 11.2, "H": 6.5, "Br": 40.6}}, "structure": {"cell": {"a": 7.219, "b": 7.414, "c": 10.694, "alpha": 85.33, "beta": 88.46, "gamma": 80.19}, "sites": [["Ga", "2i", 0.1707, 0.2834, 0.2641], ["C", "2i", 0.0504, 0.0601, 0.8284], ["C", "2i", 0.0519, 0.0209, 0.5573], ["C", "2i", 0.2153, 0.9075, 0.8631], ["C", "2i", 0.2933, 0.8105, 0.3214], ["C", "2i", 0.4102, 0.7751, 0.2022], ["P", "2i", 0.0893, 0.9891, 0.2991], ["H", "2i", 0.0469, 0.9161, 0.0923], ["H", "2i", 0.0883, 0.159, 0.546], ["H", "2i", 0.097, 0.1909, 0.8014], ["H", "2i", 0.1819, 0.9226, 0.5733], ["H", "2i", 0.1685, 0.7794, 0.8969], ["H", "2i", 0.2443, 0.6863, 0.362], ["H", "2i", 0.2954, 0.9499, 0.9375], ["H", "2i", 0.3113, 0.878, 0.7841], ["H", "2i", 0.3347, 0.7162, 0.133], ["H", "2i", 0.3776, 0.8553, 0.3926], ["H", "2i", 0.4521, 0.9008, 0.1587], ["H", "2i", 0.4625, 0.3233, 0.7749], ["Br", "2i", 0.0974, 0.5229, 0.6685], ["Br", "2i", 0.2512, 0.3402, 0.0547], ["Br", "2i", 0.4215, 0.2941, 0.3958]], "relaxed_in": "r²SCAN+rVV10", "starting_structure": "a measured one from the Crystallography Open Database"}, "ground_state": {"method": "r²SCAN+rVV10", "program": "our DFT code", "energy_above_hull_meV_per_atom": 3, "magnetic_order": "none"}, "run_times": {"this_property": ["Our DFT code, r²SCAN+rVV10 single point with Bader charges (44 atoms, 75 k-points): 28 s on 16 vCPUs (AMD EPYC)."]}}